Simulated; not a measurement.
{"formula": "SrEuCl2F2", "space_group": "P4mm", "property": "Mössbauer parameters", "of": {"nucleus": "151Eu"}, "method": {"name": "r²SCAN", "program": "dft", "known_error": "In our tests its isomer shifts missed 26 measured ones by 1.3 mm/s on average, of a range of 14."}, "notes": ["The parameters are for atoms at rest. Velocities are for the γ ray of 21.54 keV. The coupling is eQVzz, for the ground level's tabulated quadrupole moment Q of +903 mb (Stone, IAEA, INDC(NDS)-0833, 2021).", "The isomer shift is against EuF₃, from the density at the nucleus by a straight line that is fitted to the measured shifts of 26 sites. It spreads the shifts of Eu(II) about half as widely again as they are measured. For Eu(III) it has held only in oxides and a fluoride. Beside Cl and Br, r²SCAN left that ion partly divalent, and its shift 4 mm/s too low. We haven't compared this nucleus's calculated couplings with measured ones.", "Spin–orbit coupling is left out, which can move the gradients at and beside Eu. In our tests it moved some heavy elements' by next to nothing, and Bi's in Bi₂Se₃ by over half.", "The gradients are those of the magnetic state, whose order, uneven filling of the orbitals or slight distortion can give a site a gradient or an asymmetry that the structure's symmetry forbids.", "The line was fitted to shifts from −13.6 to +0.8 mm/s, so one outside that range may be further off.", "The remaining notes are on the crystal's structure and ground state.", "r²SCAN can make the volume of a compound of divalent Eu 5% too small.", "r²SCAN puts europium's filled 4f states too high, so the real gap may be much wider than r²SCAN's.", "r²SCAN can choose the wrong magnetic order, or give one to a crystal that really has none."], "caution": "The crystal's structure or ground state is in some doubt; see the notes after the results.", "values": {"sites": {"Eu": {"isomer_shift_mm_per_s": -14.7, "quadrupole_coupling_mm_per_s": 1.29, "Vzz_1e21_V_per_m2": 1.03, "asymmetry": 0, "Vzz_axis": "along c"}}}, "structure": {"cell": {"a": 4.106, "c": 6.98}, "sites": [["Sr", "1a", 0, 0, 0], ["Eu", "1b", 0.5, 0.5, 0.4053], ["Cl", "1a", 0, 0, 0.5536], ["Cl", "1b", 0.5, 0.5, 0.8445], ["F", "2c", 0.5, 0, 0.2008]], "relaxed_in": "r²SCAN", "starting_structure": "a calculated one from the Open Quantum Materials Database"}, "ground_state": {"method": "r²SCAN", "program": "dft", "energy_above_hull_meV_per_atom": 0, "magnetic_order": "ferromagnetic", "kind_of_order_is_decided_in_this_method": false}, "notes_on_the_results": {"notes": ["No hyperfine field is given, since in our tests at Eu and Gd its contact part was 3 to 8 times the whole measured field.", "The remaining notes are on the crystal's structure and ground state.", "The magnetic order is undecided, since the lowest states are too close to rank with confidence.", "The gap depends on the order: in r²SCAN and on the same k-points, another state, with opposed spins and no net moment, has a gap that is 0.07 eV wider."]}, "run_times": {"this_property": ["r²SCAN single point with electric field gradients (6 atoms, 392 k-points, spin-polarised): 32 s on 4 vCPUs (Intel Xeon)."]}}